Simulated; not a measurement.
{"step": "Al(CH3)* → Al* + CH3*", "covered_by": "Al*, 24 in the cell, or 17.2 a nm²", "face": "Al₃Ta(110)", "about": "Part of a network of reactions for the thermal atomic layer deposition of Al3Ta on itself. The slab was cut from the crystal at rev-vdW-DF2's lattice (a = 3.846, c = 8.550 Å), and is 8.1 Å thick, with its lowest 57% of atoms held and Al outermost. In rev-vdW-DF2 it had the lowest surface energy of 23 endings of 9 low-index faces that aren't polar, each in its smallest cell, at chemical potentials midway between those of the film's equilibria with its two neighbouring solids. In rev-vdW-DF2's tests of this slab with Cl, CO and an adatom, a finer k-mesh than the energies' moved an energy of adsorption by up to 0.01 eV (0.7%), a wider cell (where the site was the same) by 0.01 eV (0.6%), and more held layers by 0.04 eV (2.3%), where the percentages are of those energies' mean size.", "method": "Plane-wave PAW DFT in our DFT code. rev-vdW-DF2 made the structures and vibrations, from starts that learned potentials proposed, and r²SCAN+rVV10, optB88-vdW and RPBE are single points on those structures. optB88-vdW is close kin to rev-vdW-DF2, so their agreement shows little. RPBE has no dispersion, so it binds large fragments too weakly, to the slab and to each other. A star marks what is adsorbed. Energies are electronic, with no zero-point energy unless they say so. PET-MAD ran with D3 dispersion. The slab is Al66Ta18, with its lowest 48 atoms held, in a cell of 1.40 nm² by 27.5 Å, with a dipole correction. Its k-mesh is 2×2 shifted for structures and 3×3 for energies, which are extrapolated from a Gaussian smearing of 0.2 eV. Each energy had a search for lower electronic states. rev-vdW-DF2's also tested for a magnet, and the other methods have spin only where it found one. In a bond or a structure the slab's atoms are marked (s) and the layer's (l), and z is from the slab's highest atom under the layer alone. Atoms count as bonded within 1.22 times the sum of their covalent radii plus 0.1 Å, and hollows of different stacking aren't told apart. Wavenumbers are with the slab held still, so by the reduced mass the stretch of a bond to one of its atoms is too low, by up to about half where that atom is much the lighter. The layer is held still too, so the stretch of a heavy atom's bond to one of its light atoms can be several times too low. The layer serves as the surface. Its atoms stay near their places in the lowest arrangement found in which all touch the slab, and none of the slab's moves by over about 1.8 Å. Each energy is taken against that layer alone. Whatever the equation names is added to the whole layer. Whether such a layer would form, or last at a process's temperature, isn't tested here. Each reactant and product is at its lowest found, in a cell of its own with the whole layer.", "the_layer_alone_in_rev-vdW-DF2": {"copies_by_their_bonds": {"Al to 1 Al": 12, "Al to 5 Al": 6, "Al to 4 Al and 1 Ta": 6}, "contacts_of_bonding_length_between_copies": {"Al–Al": 72}}, "search": "The learned potential PET-MAD began 18 scans and 40 guesses with the bonds half made, and refined the lowest. DFT tried 2 of its lowest paths, and a lower one may exist. Moves between sites are taken to be faster than the step.", "known_errors": ["Against 15 barriers of small molecules on Ru, Rh, Ir and NiAl, derived from measurements (three are those of functionals that match molecular beams, one of them RPBE), the mean absolute error was 0.41 eV (46% of the mean size) in rev-vdW-DF2, 0.50 (55%) in r²SCAN+rVV10, 0.35 (39%) in optB88-vdW and 0.16 (18%) in RPBE. On average rev-vdW-DF2 put the 7 from the gas 0.56 eV (77%) too low, the 5 splittings on the surface 0.29 eV (31%) too low and the 3 recombinations 0.28 eV (22%) too high. In rev-vdW-DF2, 29 differences between them of over 0.2 eV (0.87 on average) were 58% off, and 86% had the right sign. So rev-vdW-DF2 missed our pass mark (0.2 eV and 25%, with differences under 50% off and 85% right in sign). RPBE met it. Trends between faces are barely tested. No measured case had a halogen, a precursor or a large ligand, or was on Mo or a silicide.", "In all 26 whole reactions that were checked against tabulated enthalpies (of metal halides, carbonyls and RuO₄), all four methods put the way from the gaseous precursor to the film too far uphill, by a mean 1.6 to 1.9 eV a molecule (47% to 57% of the mean size). Their spread doesn't show this error, and how it's shared among the steps is unknown.", "That check is of clean faces. Among spectators only two values were checked, water's binding among O on Ru and CO's barrier to burning among O on Rh (with 0.44 of a layer, against the measured 0.5), and the mean absolute error was 0.18 eV (20% of the mean size) in rev-vdW-DF2, 0.33 (37%) in r²SCAN+rVV10, 0.18 (21%) in optB88-vdW and 0.27 (30%) in RPBE. These are too few for a pass.", "A lower arrangement may exist. A fragment that is no step's reactant has seldom had such a start.", "Of 161 random states and tops on covered faces, a search twice as long from another seed found one lower by over 0.1 eV for 29 (18%), by 1.12 eV at most, and only a higher one for 25. It found one for 1 of the 2 that had none.", "In 14 random cases with no spin in the narrower cells, VASP's r²SCAN+rVV10 gave the saddles' heights over their two ends within 0.008 eV of this program's on average (1.0% of their mean size), and 0.04 eV at worst."], "outcome": "The top is a saddle that was converged on DFT's forces, with a negative curvature along its mode. DFT relaxations from its two sides gave the structures before and after it. Those could stop at 0.05 eV/Å, so either may be a shelf and no true minimum.", "top_above_the_reactants_eV": {"covered": {"rev-vdW-DF2": 0.75, "r²SCAN+rVV10": 0.9, "optB88-vdW": 0.7, "RPBE": 1.0, "range": "0.30 eV, 36% of their mean size (0.20 eV without RPBE)"}, "clean": {"rev-vdW-DF2": 0.55, "r²SCAN+rVV10": 0.65, "optB88-vdW": 0.56, "RPBE": 0.62}}, "top_above_the_products_eV": {"covered": {"rev-vdW-DF2": 0.25, "r²SCAN+rVV10": 0.0, "optB88-vdW": 0.32, "RPBE": 0.37, "range": "0.37 eV, 157% of their mean size (0.32 eV without RPBE)"}, "clean": {"rev-vdW-DF2": 0.61, "r²SCAN+rVV10": 0.58, "optB88-vdW": 0.65, "RPBE": 0.67}}, "reaction_energy_eV": {"covered": {"rev-vdW-DF2": 0.5, "r²SCAN+rVV10": 0.9, "optB88-vdW": 0.38, "RPBE": 0.63, "range": "0.52 eV, 86% of their mean size (0.52 eV without RPBE)", "signs": "agree"}, "clean": {"rev-vdW-DF2": -0.06, "r²SCAN+rVV10": 0.07, "optB88-vdW": -0.09, "RPBE": -0.04}}, "rise_of_the_top_from_the_clean_face_eV": {"rev-vdW-DF2": 0.05, "r²SCAN+rVV10": 0.01, "optB88-vdW": 0.0, "RPBE": 0.17, "range": "0.17 eV, of values near zero (0.05 eV without RPBE)", "signs": "too near zero to tell"}, "rates": {"about": "By transition-state theory, at kT/h over the highest in free energy of the top and the two sides, with no tunnelling, diffusion or count of equivalent paths. Where two fragments meet, a constant is per site, and is to be multiplied by both coverages. The adsorbate's atoms vibrate harmonically on a rigid slab, with imaginary modes and those under 50 cm⁻¹ raised to that, which understates the entropy of what is loosely bound. They leave out the layer's own vibrations and the entropy of its arrangements.", "°C": [200, 300, 400], "forward": {"rev-vdW-DF2_zero_point_change_to_the_top_eV": -0.02, "rev-vdW-DF2_prefactor_over_the_top_at_300_°C_per_s": "2.3e+11", "log10_rate_constant_per_s": {"rev-vdW-DF2": [3.6, 5.0, 5.9], "r²SCAN+rVV10": [2.0, 3.7, 4.8], "optB88-vdW": [4.1, 5.4, 6.3], "RPBE": [0.9, 2.7, 4.0], "range": [3.2, 2.7, 2.3], "range_without_RPBE": [2.1, 1.7, 1.5]}}, "backward": {"rev-vdW-DF2_zero_point_change_to_the_top_eV": -0.02, "rev-vdW-DF2_prefactor_over_the_top_at_300_°C_per_s": "9.1e+11", "log10_rate_constant_per_s": {"rev-vdW-DF2": [9.4, 9.9, 10.2], "r²SCAN+rVV10": [12.1, 12.1, 12.1], "optB88-vdW": [8.7, 9.3, 9.7], "RPBE": [8.2, 8.9, 9.3], "range": [3.9, 3.2, 2.8], "range_without_RPBE": [3.4, 2.8, 2.4]}}}, "in_rev-vdW-DF2": {"apart": {"Al(CH3)*": "Al to 5 Al", "Al*": "Al to 5 Al", "CH3*": "C to 1 Al"}, "along_the_path": {"before": {"eV_against_the_top_on_the_structures_mesh": -0.73, "parting_Al1–C2_Å": 1.98, "bonded": "Al to 5 Al"}, "top": {"eV_against_the_top_on_the_structures_mesh": 0.0, "parting_Al1–C2_Å": 2.43, "bonded": "Al to 6 Al; C to 1 Al"}, "after": {"eV_against_the_top_on_the_structures_mesh": -0.11, "parting_Al1–C2_Å": 3.33, "bonded": "Al to 6 Al; C to 1 Al"}}, "at_the_top": {"bonds_to_the_slab_Å": {"Al1–Al(l)": [2.62, 2.64, 2.66, 2.68, 2.9, 3.17], "C2–Al(l)": [2.1]}, "own_bonds_Å": {"Al1–C2": 2.43, "C2–H3": 1.11, "C2–H4": 1.1, "C2–H5": 1.11}, "bader_charge_e": -0.63, "bader_charges_e": {"Al1": 0.18, "C2": -0.81, "H3": -0.05, "H4": 0.02, "H5": 0.03}, "work_function_eV": {"the_layer_alone": 4.35, "with_it": 4.07}, "wavenumbers_cm-1": "44 118 150 169 200 262 385 537 600 1198 1351 1380 2811 2916 2988", "structure_Å": "Al1 0.00 0.00 3.74; C2 -1.87 -0.86 5.02; H3 -1.11 -0.28 5.60; H4 -2.81 -0.31 5.15; H5 -1.92 -1.81 5.58; Al(l) -1.70 2.11 2.73; Al(l) -0.72 -0.08 1.20; Al(l) 2.15 -0.03 1.41; Al(l) 0.95 -2.23 2.76; Al(l) -1.95 -1.68 3.09; Al(l) 1.14 2.24 2.79"}}, "notes": ["The equation's Al* is a further atom on the whole layer, which is often bound more weakly than the layer's own, and its coverage isn't the layer's."], "doubts": ["Some of these results are doubtful; see the notes after them."], "notes_on_the_results": {"doubts": ["CH3* moves an atom of the slab or the layer by 0.88 Å, so it doesn't simply lie on the face as that was cut.", "On a rigid slab the saddle has no imaginary mode, so its lowest one is left out of the rates."]}, "run_times": ["a search for a fragment's layers with the learned potential PET-MAD (114 atoms): 2,377 s on 16 vCPUs (AMD EPYC).", "anneals by molecular dynamics, and relaxations with a learned potential, and not DFT (108 atoms): 143 s on one shared H100.", "relaxations with a learned potential, and not DFT (108 atoms): 1 s on one shared H100.", "rev-vdW-DF2 relaxation of a slab in our DFT code, 2 runs (108 atoms): 69 to 140 s each on 16 vCPUs (AMD EPYC, Intel Xeon).", "rev-vdW-DF2 single point on a slab in our DFT code, with a search for lower electronic states, 4 runs (108 to 113 atoms): 64 to 701 s each on 16 vCPUs (AMD EPYC, Intel Xeon).", "a search for a fragment's poses with the learned potential PET-MAD (113 atoms): 359 s on 16 vCPUs (Intel Xeon).", "a search for a step's saddles with the learned potential PET-MAD (113 atoms): 1,693 s on 16 vCPUs (Intel Xeon).", "rev-vdW-DF2 search for a saddle and its ends in our DFT code, with the learned potential PET-MAD choosing the steps (113 atoms): 1,201 s on 16 vCPUs (Intel Xeon).", "r²SCAN+rVV10 single point on a slab in our DFT code, with a search for lower electronic states, 2 runs (108 to 113 atoms): 146 to 432 s each on 16 vCPUs (AMD EPYC, Intel Xeon).", "optB88-vdW single point on a slab in our DFT code, with a search for lower electronic states, 2 runs (108 to 113 atoms): 74 to 88 s each on 16 vCPUs (Intel Xeon).", "RPBE single point on a slab in our DFT code, with a search for lower electronic states, 2 runs (108 to 113 atoms): 95 to 102 s each on 16 vCPUs (Intel Xeon).", "rev-vdW-DF2 force constants of an adsorbate by finite differences in our DFT code (113 atoms): 1,059 s on 16 vCPUs (Intel Xeon)."]}